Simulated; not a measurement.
{"formula": "Lu2Ti4O11", "space_group": "C2/c", "property": "dielectric response", "method": {"name": "r²SCAN perturbation theory, at 0 K", "program": "dft"}, "notes": ["The indices and the reflectance, at normal incidence, hold well below the gap and above the vibrations, and the polarisability is by Clausius and Mossotti's relation. A single permittivity is a mean over directions, and the single index and the reflectance follow from the mean electronic permittivity. The principal indices are listed lowest first, and the birefringence is their spread.", "Tensors have x along a and y in the plane of a and b, and a Born tensor is that of the atom at its site's listed position, with a row for each direction of the field. An element's sites are numbered in the structure's order.", "The listed frequencies are harmonic, at Γ and transverse, with each degenerate set given once. Stability away from Γ wasn't calculated.", "The remaining notes are on the crystal's structure and ground state.", "In a wide-gap oxide of Ti, V, Nb, Ta, Mo or W, the gap in r²SCAN is typically 0 to 15% below the measured edge of absorption, by our tests."], "caution": "Some of these results are doubtful; see the notes after them.", "structure": {"cell": {"a": 13.235, "b": 4.991, "c": 12.79, "beta": 111.08}, "sites": [["Lu", "8f", 0.1883, -0.0021, 0.1156], ["Ti", "8f", 0.0319, 0.4815, 0.4031], ["Ti", "8f", 0.1118, 0.0161, 0.8236], ["O", "4e", 0, 0.6819, 0.25], ["O", "8f", 0.0427, 0.1607, 0.1681], ["O", "8f", 0.0763, 0.3504, 0.5551], ["O", "8f", 0.1275, 0.2024, 0.9545], ["O", "8f", 0.1641, 0.3103, 0.39], ["O", "8f", 0.2202, 0.1539, 0.7885]], "relaxed_in": "r²SCAN", "starting_structure": "a guess, made by putting other elements into another crystal's structure, and relaxing or resizing it with learned potentials"}, "values": {"static_permittivity": 34.2, "electronic_permittivity": 5.03, "ionic_permittivity": 29.1, "refractive_index": 2.24, "principal_refractive_indices": [2.11, 2.302, 2.313], "birefringence": 0.203, "reflectance_below_the_gap": 0.147, "electronic_polarisability_Å3_per_formula_unit": 27.0, "static_permittivity_tensor": [[23.6, 0, -11.8], [0, 38.4, 0], [-11.8, 0, 40.5]], "electronic_permittivity_tensor": [[4.73, 0, -0.42], [0, 5.3, 0], [-0.42, 0, 5.07]], "born_charges_e": [{"site": "Lu", "mean": 4.32, "tensor": [[4.56, 0.56, 0.06], [-0.04, 4.04, 0.46], [0.31, -0.1, 4.36]]}, {"site": "Ti1", "mean": 5.44, "tensor": [[4.74, 0.17, -0.93], [-0.05, 6.02, 0.44], [-1.52, 0.52, 5.55]]}, {"site": "Ti2", "mean": 4.78, "tensor": [[4.05, 0.27, -0.76], [0.01, 5.57, 0.64], [-0.45, -0.15, 4.73]]}, {"site": "O1", "mean": -2.72, "tensor": [[-1.44, 0, 0.01], [0, -3.17, 0], [-0.05, 0, -3.54]]}, {"site": "O2", "mean": -2.69, "tensor": [[-2.25, 0.3, 0.02], [0.52, -3.14, 1.26], [-0.12, 1.46, -2.67]]}, {"site": "O3", "mean": -2.67, "tensor": [[-2.65, 0.9, 0.77], [1.0, -2.21, 0.45], [0.96, 0.37, -3.15]]}, {"site": "O4", "mean": -2.66, "tensor": [[-1.58, 0.93, 0.21], [1.06, -3.16, -0.34], [0.26, -0.13, -3.25]]}, {"site": "O5", "mean": -2.66, "tensor": [[-3.01, 0, 0.08], [0.01, -3.42, -0.69], [0.09, -0.88, -1.56]]}, {"site": "O6", "mean": -2.5, "tensor": [[-3.14, -1.09, 0.54], [-0.97, -2.12, -0.42], [0.48, -0.33, -2.25]]}], "infrared_active_frequencies_cm-1": [77, 86, 117, 126, 140, 141, 168, 182, 187, 194, 208, 214, 222, 232, 242, 261, 267, 292, 292, 317, 319, 335, 342, 347, 374, 378, 390, 411, 423, 440, 458, 462, 473, 481, 494, 495, 513, 517, 572, 578, 635, 641, 658, 701, 701, 749, 755, 786], "permittivity_that_each_adds": [0.35, 0.04, 1.26, 1.64, 2.55, 0.19, 0.0, 2.48, 0.98, 7.05, 4.22, 0.18, 0.11, 0.4, 0.01, 0.46, 0.52, 1.19, 0.14, 0.01, 0.01, 0.08, 0.72, 0.02, 0.49, 0.11, 0.74, 0.38, 0.07, 0.17, 0.0, 0.36, 0.0, 0.71, 0.14, 0.13, 0.11, 0.12, 0.1, 0.41, 0.15, 0.19, 0.06, 0.0, 0.03, 0.05, 0.01, 0.0], "other_optical_frequencies_cm-1": [65, 68, 90, 93, 108, 108, 119, 128, 161, 167, 200, 203, 205, 234, 237, 242, 246, 253, 278, 298, 306, 317, 336, 338, 349, 368, 385, 392, 405, 422, 426, 437, 437, 454, 457, 477, 481, 481, 504, 530, 560, 592, 620, 629, 631, 656, 690, 724, 738, 746, 786], "highest_polar_longitudinal_frequency_cm-1": 820}, "ground_state": {"method": "r²SCAN", "program": "dft", "energy_above_hull_meV_per_atom": 5, "magnetic_order": "none"}, "notes_on_the_results": {"notes": ["The k-mesh may be coarse for the vibrations. It wasn't refined further, since a small error in their forces would change the static permittivity by under 4%.", "Of the 29.1 that the ions add to the mean permittivity, 7.05 comes from the vibration at 194 cm⁻¹ (kinetic energy 55% O, 23% Ti and 22% Lu), 4.22 from that at 208 cm⁻¹ (54% O and 46% Ti) and 2.55 from that at 140 cm⁻¹ (43% O, 41% Lu and 15% Ti). The lowest vibration that adds 0.1 or more is at 77 cm⁻¹ (74% Lu and 18% Ti), and adds 0.35. The polar vibrations' mean frequency, weighted by what each adds and taken over inverse squares, is 184 cm⁻¹.", "The lowest optical vibration's kinetic energy is 75% Lu and 17% Ti, and the highest one's 83% O and 17% Ti.", "The structure's symmetry forbids piezoelectricity."], "on_the_method": {"known_error": "In our tests against measurements, in r²SCAN, electronic permittivities over 5, in transition metals' compounds, were typically 16% too high (12 crystals), and static ones from 20 to 40 were 16% off (20, mostly measured at room temperature)."}}, "run_times": {"this_property": ["r²SCAN DFPT Γ-point phonons, permittivity and Born charges with their ground state (34 atoms, 30 k-points, further k-points of its own for the field's response): 2.1 min on 16 vCPUs (AMD EPYC)."]}}